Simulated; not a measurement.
{"formula": "TiRhCu", "space_group": "Pnma", "property": "electric field gradients and quadrupole couplings", "method": {"name": "r²SCAN", "program": "dft", "known_error": "In our tests on 74 crystals, 83 quadrupole couplings of various elements lay typically 10% from the measured ones, and within 25% four times in five, though small ones can be far off."}, "notes": ["The gradients are for atoms at rest. Vzz is the tensor's principal value of largest size. A coupling is the size of eQVzz/h, for the isotope's tabulated quadrupole moment Q (Stone, IAEA, INDC(NDS)-0833, 2021)."], "caution": "Some of these results are doubtful; see the notes after them.", "values": {"sites": {"Ti": {"Vzz_1e21_V_per_m2": 0.77, "asymmetry": 0.45, "isotope": "49Ti", "quadrupole_coupling_size_MHz": 4.63, "highest_NQR_line_MHz": 0.97}, "Rh": {"Vzz_1e21_V_per_m2": 4.65, "asymmetry": 0.08}, "Cu": {"Vzz_1e21_V_per_m2": 1.72, "asymmetry": 0.52, "Vzz_axis": "at 33° to its shortest bond (to Cu)", "isotope": "63Cu", "quadrupole_coupling_size_MHz": 9.15, "highest_NQR_line_MHz": 4.78}}}, "structure": {"cell": {"a": 5.169, "b": 4.077, "c": 7.837}, "sites": [["Ti", "4c", 0.1696, 0.25, 0.0936], ["Rh", "4c", 0.1761, 0.25, 0.4217], ["Cu", "4c", 0.0783, 0.25, 0.7533]], "relaxed_in": "r²SCAN", "starting_structure": "a calculated one from the Alexandria database"}, "ground_state": {"method": "r²SCAN", "program": "dft", "energy_above_hull_meV_per_atom": 34, "magnetic_order": "none"}, "notes_on_the_results": {"notes": ["By Löwdin's projections, Cu's d orbitals hold 9.70 electrons, and dxy + dx²−y² − (dxz + dyz)/2 − dz² is −0.01, with z along the axis of Vzz. These counts move charge from anions to cations, so they compare only between sites with like neighbours, and to about 0.03 electron. A positive imbalance makes Vzz more positive, but uneven p orbitals, which aren't counted, often outweigh it.", "At Ti and Rh, a coarser mesh of k-points may change the gradient by up to a quarter, or by 0.04 × 10²¹ V/m² where it is small."]}, "run_times": {"this_property": ["r²SCAN single point with electric field gradients (12 atoms, 1,056 k-points): 12 s on 16 vCPUs (AMD EPYC).", "r²SCAN single point with electric field gradients (12 atoms, 540 k-points): 24 s on 4 vCPUs (AMD EPYC).", "r²SCAN single point (12 atoms, 540 k-points): 73 s on 4 vCPUs (Intel Xeon).", "Together these used 9.7 vCPU-minutes."]}}